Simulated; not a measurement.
{"formula": "Li4CeY3S8", "space_group": "R-3m", "property": "magnetic ordering temperature, exchange couplings and magnons", "method": {"name": "r²SCAN fit to collinear orders' energies, with a classical Monte Carlo", "program": "The DFT code and UppASD 6.0.2", "known_error": "Our tests had too few crystals with such spins to give its error."}, "notes": ["These values belong to the calculated collinear order, which may well not be the real one, and another order would have others.", "The couplings are from the energies of collinear orders, with the relaxed crystal held. 6 runs were made, in cells of up to 32 atoms. The k-meshes have 32 to 36 points.", "The Curie–Weiss temperature is much rougher than an ordering temperature, and can have the wrong sign where couplings compete.", "With the same couplings, quantum spins S would have mean-field and Curie–Weiss temperatures (S + 1)/S times as large as these classical ones.", "The remaining notes are on the crystal's structure and ground state.", "r²SCAN leaves the 4f electron of trivalent Ce at the Fermi level, which can make an insulator a metal. A partly filled 4f shell has several states in r²SCAN, and a calculation can end in one that is up to 0.1 eV per atom above the lowest.", "Beside the open 4f shell of trivalent Ce, Eu or Yb, the gap in r²SCAN usually opens at the 4f levels, and was 4 to 8 times too narrow in our tests on five oxides.", "r²SCAN can choose the wrong magnetic order, or give one to a crystal that really has none."], "caution": "Some of these results are doubtful; see the notes after them.", "values": {"curie_temperature_K": null}, "structure": {"cell": {"a": 7.916, "c": 18.549}, "sites": [["Li", "3a", 0, 0, 0], ["Li", "9e", 0.5, 0, 0], ["Ce", "3b", 0, 0, 0.5], ["Y", "9d", 0.5, 0, 0.5], ["S", "6c", 0, 0, 0.2496], ["S", "18h", 0.1622, 0.8378, 0.0827]], "relaxed_in": "r²SCAN", "starting_structure": "a calculated one from the Alexandria database"}, "ground_state": {"method": "r²SCAN", "program": "dft", "energy_above_hull_meV_per_atom": 15, "magnetic_order": "ferromagnetic", "kind_of_order_is_decided_in_this_method": false}, "notes_on_the_results": {"notes": ["Because of the f moments of Ce, none of the figures below is given as a value.", "They are fitted to E = −Σ J e·e over pairs of unit vectors, so a positive J favours parallel spins. There are 2 couplings, out to 7.9 Å, which take in those of longer bonds. The fit misses the energies by 0.00 meV per spin, where those energies span 0.10 meV per spin. The spins are Ce 1.0 μB, by the orders' net moments. Spin–orbit coupling is left out, and the functional describes the f moments of Ce badly, so what follows may be far from the truth. One of the orders lies 0.10 meV per spin below the calculated order.", "The chief couplings in meV, each with the first atom's number of such neighbours: Ce–Ce −0.01 (6 at 7.69 Å), −0.02 (6 at 7.92 Å).", "All of one atom's couplings add up to: Ce −0.16 meV.", "Cooled in UppASD, the model ends in a spiral or canted state, 0.11 meV per spin below this order. In that state the Ce–Ce pairs at 7.69 Å that are parallel in this order have a mean cosine of −0.15, and the Ce–Ce pairs at 7.92 Å that are parallel in this order have a mean cosine of −0.47.", "In a classical Monte Carlo (UppASD) the cooled state orders at 0.07 K, against 0.23 K in mean field. That state isn't the collinear order that was calculated. In one direction the order has next to no stiffness, so the Monte Carlo's figure depends much on the shape of the sample that was simulated, and isn't given as a value. The Curie–Weiss temperature is −0.61 K for these classical spins.", "The remaining notes are on the crystal's structure and ground state.", "The magnetic order is undecided, since the lowest states are too close to rank with confidence. The spins lie 7.7 Å or more apart and hardly couple, so they would be paramagnetic at all but the lowest temperatures."]}, "run_times": {"this_property": ["r²SCAN single point, 6 runs (32 atoms, spin-polarised): from 28 s (32 k-points) to 66 s (36 k-points) on 16 vCPUs (Intel Xeon), summing to 4.4 min.", "UppASD, classical Heisenberg Monte Carlo temperature scan with the model's ground state (1 spin and 6 couplings per cell, supercells of some thousands of spins): 45 s on 16 vCPUs (AMD EPYC).", "Together these used 82 vCPU-minutes."]}}